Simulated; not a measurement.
{"material": "Cu(111) on KMgF₃(110) (cubic perovskite structure)", "family": "metal films on oxides and halides", "design": {"metal": "Cu(111)", "substrate": "KMgF3(110)"}, "interface": "Cu(111) on KMgF₃(110) (cubic perovskite structure)", "metal_structure": "fcc", "model": "A clean film on a clean face, at 0 K. It is strained to a common cell with at least six of its atoms to a layer, and never to a smaller one or a multiple of that, even where the two lattices match, so it usually meets the face at many different sites. The work of adhesion is the work to part them, or twice the metal's surface energy if that is less. The contact angle follows from it by the Young–Dupré equation.", "method": "r²SCAN+rVV10 with PAW at 450 eV, in the DFT code. The learned potential PET-MAD searched for the face's reconstruction and the film's placing, and DFT relaxed the lowest that it found, with the ceramic's lower half held and the film's outer layers rigid. There is no dipole correction. Each material's crystal and surface energy, and an insulator's band edges, were calculated once beforehand, and aren't among this design's timed runs.", "check_against_measurements": {"summary": "The work of adhesion was compared with published wetting, mostly read at second hand (Harding 1970, Ogino 1973, Li 1992, Gladkikh 2015, and others). Nearly all is of liquid drops, whose works were divided by 0.78, the median ratio of the liquids' measured tensions to the calculated surface energies. On 46 pairs, changes were 0.73 J/m² off, against 0.84 for predicting none, but changes of substrate alone were no better than predicting none, and Fe, Co and Ni on silica came out about 1 J/m² too low. So the least change is supported only for a change of metal. A single contact angle, fitted to all pairs, does better, at 0.60. Pairs that reacted in the laboratory were left out, though some are allowed here, such as Ti on MgO. The angle was not scored, and the height and the barrier are unchecked. Three pairs that were found later, on Y₂O₃ and BaTiO₃, were missed by 0.4 to 0.6 J/m², and leave those figures nearly as they are. Only 16 of the listed crystals were compared, so the rest are unchecked, as are films of Sb, Bi and compounds.", "properties": {"work of adhesion": {"bar": "missed, with an error in a change of 0.73 J/m² where at most 0.45 was allowed, and 73% of signs right where 80% were needed", "least_change_taken_as_resolved": "0.8 J/m²"}}, "failed": {"a work of adhesion's change between two substrates": "an error in a change of 0.68 J/m², against a bar of 0.45 and 0.60 for predicting no change"}}, "warnings": ["This face is polar, so half of its outermost plane was moved to the slab's other side. A real one may be compensated otherwise."], "work_of_adhesion_J_per_m2": 0.51, "work_to_part_J_per_m2": 0.51, "work_to_part_before_sides_relax_J_per_m2": 0.56, "work_to_part_by_PET_MAD_J_per_m2": 0.33, "given_back_as_sides_relax_J_per_m2": {"film": 0.02, "ceramic": 0.03}, "contact_angle_degrees": 136, "metal_surface_energy_J_per_m2": 1.85, "ceramic_surface_energy_mean_of_both_faces_J_per_m2": 0.98, "first_layer_above_highest_ceramic_atom_angstrom": 2.13, "first_layer_to_nearest_ceramic_atom": {"Cu–F": {"least_angstrom": 2.19, "mean_angstrom": 2.9, "film_atoms": 16, "film_atoms_near_the_least": 4, "near_means_within_angstrom": 0.35}, "Cu–K": {"least_angstrom": 3.34, "mean_angstrom": 3.78, "film_atoms": 16, "film_atoms_near_the_least": 8, "near_means_within_angstrom": 0.35}, "Cu–Mg": {"least_angstrom": 3.42, "mean_angstrom": 3.92, "film_atoms": 16, "film_atoms_near_the_least": 6, "near_means_within_angstrom": 0.35}}, "in_the_top_angstrom_of_a_cell_of_the_bare_face": "1 F and 1 K", "area_angstrom2": 88.8, "film_principal_strains": [0.0332, -0.0216], "angle_as_laid_between_film_shortest_in_plane_bond_and_face_shortest_repeat_degrees": 15.8, "k_mesh": [4, 2, 1], "electron_barrier_with_HSE06_edges_eV": 3.5, "ceramic_HSE06_gap_on_its_mesh_eV": 9.72, "barrier_range_over_the_middle_atoms_eV": 0.35, "barrier_definition": "The bulk's HSE06 conduction edge, lined up on the electrostatic potential at the slab's middle atoms, less the slab's r²SCAN+rVV10 Fermi level. The range is the span of those atoms' line-ups. That span is between single sites of a thin, relaxed slab, and isn't the mean's error. In 173 test designs the innermost atoms alone moved the mean by at most about 0.25 eV.", "bulk_HSE06_and_r2SCAN_edges_seconds_on_16_CPUs": 21, "crystals": ["KMgF₃ is indexed in Pm-3m, with a = 3.962 Å, as DFT relaxed it. It started from the Crystallography Open Database's entry 9006966, which PET-MAD relaxed first."], "structure_relaxed_by_PET_MAD": {"cell_angstrom": [[-5.603, 3.962, 0.0], [-5.603, -11.886, 0.0], [0.0, 0.0, 27.251]], "elements": ["F", "F", "F", "F", "K", "K", "K", "K", "Mg", "Mg", "Mg", "Mg", "F", "F", "F", "F", "F", "F", "F", "F", "F", "F", "F", "F", "K", "K", "K", "K", "Mg", "Mg", "Mg", "Mg", "F", "F", "F", "F", "F", "F", "F", "F", "F", "F", "F", "F", "K", "K", "K", "K", "Mg", "Mg", "Mg", "Mg", "F", "F", "F", "F", "F", "F", "F", "F", "Cu", "Cu", "Cu", "Cu", "Cu", "Cu", "Cu", "Cu", "Cu", "Cu", "Cu", "Cu", "Cu", "Cu", "Cu", "Cu", "Cu", "Cu", "Cu", "Cu", "Cu", "Cu", "Cu", "Cu", "Cu", "Cu", "Cu", "Cu", "Cu", "Cu", "Cu", "Cu", "Cu", "Cu", "Cu", "Cu", "Cu", "Cu", "Cu", "Cu", "Cu", "Cu", "Cu", "Cu", "Cu", "Cu", "Cu", "Cu", "Cu", "Cu", "Cu", "Cu", "Cu", "Cu", "Cu", "Cu", "Cu", "Cu", "Cu", "Cu", "Cu", "Cu", "Cu", "Cu"], "positions_angstrom": [[-6.983, -5.945, 5.5], [-6.983, -1.983, 5.5], [-6.983, -9.907, 5.5], [-1.379, -1.983, 5.5], [-5.723, -7.927, 6.448], [-5.723, -3.965, 6.448], [-0.12, -0.002, 6.448], [-5.723, -0.002, 6.448], [-8.352, -5.945, 6.76], [-8.352, -1.982, 6.76], [-8.352, -9.907, 6.76], [-2.749, -1.982, 6.76], [-8.596, -7.926, 6.668], [-8.596, -3.963, 6.668], [-2.992, -0.001, 6.668], [-2.992, -3.963, 6.668], [-7.162, -5.944, 8.272], [-7.162, -1.981, 8.272], [-7.162, -9.906, 8.272], [-1.559, -1.981, 8.272], [-9.994, -5.944, 7.838], [-4.391, -5.944, 7.838], [-4.391, 1.98, 7.838], [-4.391, -1.982, 7.838], [-8.405, -7.924, 9.455], [-8.405, -3.962, 9.455], [-2.802, -0.0, 9.455], [-2.802, -3.962, 9.455], [-5.603, -5.943, 9.455], [-5.603, -1.981, 9.455], [-5.603, -9.905, 9.455], [-5.603, 1.981, 9.455], [-5.603, -7.924, 9.455], [-5.603, -3.962, 9.455], [0.0, 0.0, 9.455], [-5.603, -0.0, 9.455], [-9.689, -5.948, 10.731], [-4.087, -5.946, 10.74], [-4.097, 1.982, 10.744], [-4.088, -1.979, 10.719], [-6.826, -5.948, 11.077], [-6.829, -1.979, 11.082], [-6.831, -9.916, 11.071], [-1.258, -1.974, 11.074], [-5.494, -7.944, 12.383], [-5.5, -3.993, 12.385], [-11.115, -7.934, 12.322], [-5.538, 0.049, 12.378], [-8.419, -5.961, 12.2], [-2.809, -5.951, 12.197], [-2.81, 1.987, 12.201], [-2.859, -1.967, 12.212], [-8.222, -7.929, 12.255], [-8.258, -3.984, 12.274], [-2.671, 0.01, 12.29], [-2.682, -3.953, 12.289], [-4.142, -6.001, 13.538], [-4.304, -1.93, 13.459], [-9.815, -6.044, 13.493], [-4.172, 2.054, 13.522], [-8.912, -2.522, 15.545], [-12.068, 0.702, 15.646], [-9.588, -0.05, 15.682], [-10.692, -4.242, 15.706], [-8.175, -4.988, 15.626], [-11.397, -1.763, 15.627], [-9.954, -6.707, 15.526], [-13.094, -3.526, 15.605], [-11.734, -8.458, 15.654], [-14.858, -5.275, 15.524], [-12.414, -5.996, 15.606], [-13.401, -10.233, 15.629], [-11.019, -10.96, 15.671], [-14.122, -7.748, 15.65], [-12.746, -12.689, 15.613], [-15.884, -9.479, 15.518], [-9.901, -1.5, 17.649], [-7.472, -2.225, 17.646], [-10.603, 0.999, 17.65], [-11.669, -3.215, 17.679], [-9.199, -3.954, 17.644], [-12.347, -0.745, 17.67], [-10.942, -5.721, 17.652], [-8.513, -6.433, 17.635], [-12.703, -7.428, 17.677], [-10.227, -8.169, 17.59], [-13.416, -4.955, 17.629], [-14.457, -9.173, 17.64], [-11.992, -9.905, 17.682], [-15.149, -6.678, 17.648], [-13.741, -11.644, 17.669], [-11.273, -12.415, 17.63], [-10.898, -0.448, 19.695], [-8.447, -1.191, 19.695], [-5.996, -1.934, 19.695], [-12.65, -2.181, 19.695], [-10.198, -2.924, 19.695], [-7.747, -3.667, 19.695], [-11.949, -4.658, 19.695], [-9.498, -5.401, 19.695], [-13.7, -6.391, 19.695], [-11.249, -7.134, 19.695], [-8.797, -7.877, 19.695], [-15.451, -8.125, 19.695], [-13.0, -8.868, 19.695], [-10.548, -9.61, 19.695], [-14.751, -10.601, 19.695], [-12.299, -11.344, 19.695], [-8.797, -2.594, 21.75], [-11.949, 0.625, 21.75], [-9.498, -0.118, 21.75], [-10.548, -4.328, 21.75], [-8.097, -5.07, 21.75], [-11.249, -1.851, 21.75], [-9.848, -6.804, 21.75], [-13.0, -3.585, 21.75], [-11.599, -8.537, 21.75], [-14.751, -5.318, 21.75], [-12.299, -6.061, 21.75], [-13.35, -10.271, 21.75], [-10.898, -11.014, 21.75], [-14.05, -7.794, 21.75], [-12.65, -12.747, 21.75], [-15.801, -9.528, 21.75]]}, "structure_relaxed_by_DFT": {"cell_angstrom": [[-5.603, 3.962, 0.0], [-5.603, -11.886, 0.0], [0.0, 0.0, 27.251]], "elements": ["F", "F", "F", "F", "K", "K", "K", "K", "Mg", "Mg", "Mg", "Mg", "F", "F", "F", "F", "F", "F", "F", "F", "F", "F", "F", "F", "K", "K", "K", "K", "Mg", "Mg", "Mg", "Mg", "F", "F", "F", "F", "F", "F", "F", "F", "F", "F", "F", "F", "K", "K", "K", "K", "Mg", "Mg", "Mg", "Mg", "F", "F", "F", "F", "F", "F", "F", "F", "Cu", "Cu", "Cu", "Cu", "Cu", "Cu", "Cu", "Cu", "Cu", "Cu", "Cu", "Cu", "Cu", "Cu", "Cu", "Cu", "Cu", "Cu", "Cu", "Cu", "Cu", "Cu", "Cu", "Cu", "Cu", "Cu", "Cu", "Cu", "Cu", "Cu", "Cu", "Cu", "Cu", "Cu", "Cu", "Cu", "Cu", "Cu", "Cu", "Cu", "Cu", "Cu", "Cu", "Cu", "Cu", "Cu", "Cu", "Cu", "Cu", "Cu", "Cu", "Cu", "Cu", "Cu", "Cu", "Cu", "Cu", "Cu", "Cu", "Cu", "Cu", "Cu", "Cu", "Cu"], "positions_angstrom": [[-6.983, -5.945, 5.5], [-6.983, -1.983, 5.5], [-6.983, -9.907, 5.5], [-1.379, -1.983, 5.5], [-5.723, -7.927, 6.448], [-5.723, -3.965, 6.448], [-0.12, -0.002, 6.448], [-5.723, -0.002, 6.448], [-8.352, -5.945, 6.76], [-8.352, -1.982, 6.76], [-8.352, -9.907, 6.76], [-2.749, -1.982, 6.76], [-8.596, -7.926, 6.668], [-8.596, -3.963, 6.668], [-2.992, -0.001, 6.668], [-2.992, -3.963, 6.668], [-7.162, -5.944, 8.272], [-7.162, -1.981, 8.272], [-7.162, -9.906, 8.272], [-1.559, -1.981, 8.272], [-9.994, -5.944, 7.838], [-4.391, -5.944, 7.838], [-4.391, 1.98, 7.838], [-4.391, -1.982, 7.838], [-8.405, -7.924, 9.455], [-8.405, -3.962, 9.455], [-2.802, 0.0, 9.455], [-2.802, -3.962, 9.455], [-5.603, -5.943, 9.455], [-5.603, -1.981, 9.455], [-5.603, -9.905, 9.455], [-5.603, 1.981, 9.455], [-5.603, -7.924, 9.455], [-5.603, -3.962, 9.455], [0.0, 0.0, 9.455], [-5.603, 0.0, 9.455], [-9.664, -5.946, 10.679], [-4.063, -5.944, 10.686], [-4.072, 1.982, 10.693], [-4.061, -1.979, 10.668], [-6.826, -5.947, 11.057], [-6.828, -1.977, 11.061], [-6.829, -9.915, 11.053], [-1.249, -1.975, 11.054], [-5.505, -7.938, 12.361], [-5.521, -3.984, 12.367], [-11.141, -7.941, 12.339], [-5.538, 0.046, 12.349], [-8.428, -5.958, 12.189], [-2.819, -5.947, 12.189], [-2.818, 1.986, 12.19], [-2.858, -1.972, 12.199], [-8.246, -7.929, 12.197], [-8.277, -3.976, 12.206], [-2.686, 0.008, 12.219], [-2.693, -3.956, 12.218], [-4.219, -5.977, 13.454], [-4.338, -1.938, 13.389], [-9.868, -6.015, 13.42], [-4.223, 2.034, 13.453], [-8.888, -2.51, 15.538], [-12.06, 0.718, 15.61], [-9.577, -0.029, 15.642], [-10.67, -4.226, 15.666], [-8.169, -4.971, 15.592], [-11.379, -1.749, 15.593], [-9.941, -6.697, 15.523], [-13.082, -3.505, 15.579], [-11.721, -8.439, 15.629], [-14.841, -5.24, 15.52], [-12.404, -5.976, 15.594], [-13.4, -10.207, 15.598], [-11.008, -10.933, 15.622], [-14.113, -7.727, 15.601], [-12.741, -12.665, 15.584], [-15.883, -9.453, 15.51], [-9.904, -1.489, 17.61], [-7.467, -2.215, 17.615], [-10.604, 1.003, 17.613], [-11.666, -3.206, 17.642], [-9.202, -3.95, 17.612], [-12.35, -0.735, 17.636], [-10.946, -5.706, 17.621], [-8.512, -6.425, 17.602], [-12.708, -7.417, 17.643], [-10.236, -8.163, 17.575], [-13.416, -4.945, 17.604], [-14.459, -9.164, 17.601], [-11.994, -9.899, 17.644], [-15.152, -6.676, 17.605], [-13.749, -11.633, 17.633], [-11.282, -12.396, 17.601], [-10.916, -0.46, 19.652], [-8.465, -1.203, 19.652], [-6.013, -1.946, 19.652], [-12.667, -2.193, 19.652], [-10.216, -2.936, 19.652], [-7.764, -3.679, 19.652], [-11.967, -4.67, 19.652], [-9.515, -5.412, 19.652], [-13.718, -6.403, 19.652], [-11.266, -7.146, 19.652], [-8.815, -7.889, 19.652], [-15.469, -8.136, 19.652], [-13.017, -8.879, 19.652], [-10.566, -9.622, 19.652], [-14.768, -10.613, 19.652], [-12.317, -11.356, 19.652], [-8.815, -2.606, 21.708], [-11.967, 0.613, 21.708], [-9.515, -0.13, 21.708], [-10.566, -4.339, 21.708], [-8.114, -5.082, 21.708], [-11.266, -1.863, 21.708], [-9.866, -6.816, 21.708], [-13.017, -3.596, 21.708], [-11.617, -8.549, 21.708], [-14.768, -5.33, 21.708], [-12.317, -6.073, 21.708], [-13.368, -10.282, 21.708], [-10.916, -11.025, 21.708], [-14.068, -7.806, 21.708], [-12.667, -12.759, 21.708], [-15.819, -9.54, 21.708]]}, "run_times": ["search of a film's placings with PET-MAD (124 atoms): 55 s on 16 vCPUs (AMD EPYC).", "r²SCAN+rVV10 relaxation of a slab, 5 runs (60 to 124 atoms): 38 to 397 s each on 16 vCPUs (AMD EPYC, Intel Xeon).", "r²SCAN+rVV10 levels of a slab (124 atoms): 110 s on 16 vCPUs (AMD EPYC)."]}